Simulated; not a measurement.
{"formula": "MgHgTe2", "space_group": "Pmn2_1", "property": "lattice thermal conductivity", "of": {"temperature_K": 300}, "method": {"name": "the phonons' Boltzmann equation with three-phonon, four-phonon and isotope scattering, and wave-like tunnelling between branches, on forces from r²SCAN+rVV10", "program": "The DFT code, phono3py 4.13 and FourPhonon 1.3, with our own scripts for the force constants", "known_error": "In our test of r²SCAN near 300 K on 7 crystals with such strongly damped phonons, it was typically a factor of 1.4 from the measured value, and mostly too low."}, "notes": ["Mg and Hg are ordered here on sites with like surroundings, over which a real sample may mix them at random. The conductivity is the ordered model's. Scattering by disorder is left out, so the disordered alloy's may be several times lower, above all where it mixes unlike masses.", "The conductivity is a mean over directions, for the perfect lattice as it is at 0 K, whether or not that survives to this temperature.", "The force constants were fitted to the forces in 178 randomly displaced supercells, with Born charges found by perturbation theory with r²SCAN.", "The strongest bonds set the cubic forces' share, which says little of a loosely held atom.", "The carriers' medians are weighted by the heat that each mode carries, and that of the free path needn't be the product of the other two. These medians follow whichever modes still carry the heat, so more scattering can raise them.", "Branches are counted from the lowest at each wavevector.", "The phonons' mesh has 1,155 wavevectors, and a listed mode's share of the heat is that of all its equivalent wavevectors together. The modes nearest Γ also stand for the longer waves that the mesh misses, so their shares, and those of the lowest frequencies, depend on the mesh. The four-phonon rates are sampled at random, so the lifetime and share of a mode that is scattered mostly that way can be far off.", "Tunnelling between branches is in the conductivity, and is left out of the shares of the heat and of the medians.", "An element's sites are numbered in the order in which the structure lists them.", "Wavevectors q are in the reciprocal axes of the conventional cell.", "The values leave out spin–orbit coupling.", "The remaining notes are on the crystal's structure and ground state.", "Without spin–orbit coupling, a narrow gap in r²SCAN+rVV10 of a compound of Sb, Te, Hg or Tl can be too wide as well as too narrow.", "With spin–orbit coupling a gap in r²SCAN+rVV10 is usually too narrow, so it needn't be nearer the real one than the gap without."], "caution": "Some of these results are doubtful; see the notes after them.", "structure": {"cell": {"a": 4.598, "b": 9.135, "c": 6.483}, "sites": [["Mg", "2a", 0, 0.1231, 0], ["Hg", "2a", 0, 0.6255, 0.0043], ["Te", "2a", 0, 0.3714, 0.2505], ["Te", "2a", 0, 0.8793, 0.2586]], "relaxed_in": "r²SCAN+rVV10", "starting_structure": "a calculated one from the Alexandria database"}, "values": {"conductivity_W_per_m_K": 0.84, "conductivity_by_axis_W_per_m_K": {"a": 1.1, "b": 0.59, "c": 0.83}, "isotopically_pure_conductivity_W_per_m_K": 0.85, "conductivity_in_100_nm_grains_W_per_m_K": 0.57, "conductivity_by_axis_within_one_100_nm_grain_W_per_m_K": {"a": 0.83, "b": 0.4, "c": 0.48}, "frequency_below_which_heat_is_carried_in_100_nm_grains_cm-1": {"50%": 39, "90%": 78}, "percent_of_heat_by_the_lowest_three_branches_in_100_nm_grains": 35, "lattice_thermal_diffusivity_mm2_per_s": 0.72, "isochoric_heat_capacity_MJ_per_m3_K": 1.17, "heat_carriers": {"median_free_path_nm": 20, "median_speed_km_per_s": 1.4, "median_lifetime_ps": 13, "percent_of_heat_capacity_that_carries_half_the_heat": 0.63}, "frequency_below_which_heat_is_carried_cm-1": {"50%": 17, "90%": 70}, "percent_of_heat_by_frequency_cm-1": {"0 to 10": 32, "10 to 20": 20, "20 to 30": 7, "30 to 40": 7, "40 to 50": 6, "50 to 60": 10, "60 to 70": 6, "70 to 80": 5, "80 to 90": 3, "over 90": 3}, "percent_of_heat_by_branch": {"1": 28, "2": 23, "3": 4, "4": 3, "5": 5, "6": 5, "7 to 24": 32}, "modes_that_carry_the_most_heat": [{"branch": 1, "at": "q = (0, 0, 1/11)", "equivalent_wavevectors": 2, "frequency_cm-1": 8, "speed_km_per_s": 1.6, "lifetime_ps": 370, "percent_of_heat": 5.5}, {"branch": 2, "at": "q = (1/15, 0, 0)", "equivalent_wavevectors": 2, "frequency_cm-1": 9, "speed_km_per_s": 1.8, "lifetime_ps": 270, "percent_of_heat": 5.3}, {"branch": 2, "at": "q = (0, 0, 1/11)", "equivalent_wavevectors": 2, "frequency_cm-1": 8, "speed_km_per_s": 1.6, "lifetime_ps": 240, "percent_of_heat": 3.6}, {"branch": 1, "at": "q = (1/15, 1/7, 1/11)", "equivalent_wavevectors": 8, "frequency_cm-1": 10, "speed_km_per_s": 1.2, "lifetime_ps": 120, "percent_of_heat": 3.2}, {"branch": 2, "at": "q = (0, 1/7, 0)", "equivalent_wavevectors": 2, "frequency_cm-1": 10, "speed_km_per_s": 1.8, "lifetime_ps": 130, "percent_of_heat": 2.9}, {"branch": 1, "at": "q = (1/15, 0, 1/11)", "equivalent_wavevectors": 4, "frequency_cm-1": 8, "speed_km_per_s": 1.2, "lifetime_ps": 170, "percent_of_heat": 2.9}, {"branch": 1, "at": "q = (0, 1/7, 1/11)", "equivalent_wavevectors": 4, "frequency_cm-1": 9, "speed_km_per_s": 1.2, "lifetime_ps": 190, "percent_of_heat": 2.8}, {"branch": 2, "at": "q = (1/15, 0, 1/11)", "equivalent_wavevectors": 4, "frequency_cm-1": 9, "speed_km_per_s": 1.4, "lifetime_ps": 140, "percent_of_heat": 2.7}], "heat_capacity_weighted_anharmonic_linewidth_percent_of_frequency": 5.2, "that_linewidth_without_four_phonon_scattering_percent": 3.2, "cubic_forces_at_classical_thermal_displacements_percent_of_harmonic": 26, "four_phonon_percent_of_heat_carrying_phonons_scattering": 38, "tunnelling_percent_of_conductivity": 9}, "ground_state": {"method": "r²SCAN+rVV10", "program": "dft", "energy_above_hull_meV_per_atom": 12, "magnetic_order": "none"}, "notes_on_the_results": {"notes": ["The conductivity would be 85% higher without four-phonon scattering, and unchanged in the relaxation-time approximation. The rise without four-phonon scattering is more than those collisions' share suggests, partly since it rests on modes with little other scattering, which are sampled coarsely.", "Our own correction for the longest sound waves, which phono3py's mesh samples poorly, gives 14% of the conductivity.", "The grains' walls are taken to scatter every phonon. The conductivity in grains includes 0.07 W/(m K) of tunnelling, which was calculated again with the walls' scattering added to the modes' widths. The values by axis within one grain include tunnelling.", "Tunnelling isn't calculated again for the mean values without four-phonon scattering and with one isotope of each element, but is held at 0.07 W/(m K).", "By the fitted force constants, the lowest optical mode at Γ is 18 cm⁻¹, moving the atoms mostly along a, with 77% of its kinetic energy on Hg and 23% on Te (23% on Te1); and the lowest mode of the waves that double the cell, at q = (0, 1/2, 0), is 15 cm⁻¹, moving the atoms mostly along a, with 66% of its kinetic energy on Hg and 34% on Te (32% on Te1). Under 40 cm⁻¹ the fit can be off by tens of cm⁻¹, and can hide a weak instability. A mode can be low because its atoms are heavy, so these shares needn't show which atom is held most loosely.", "At 300 K its phonons are strongly damped. Heat then also shifts their frequencies, which is left out, and can change the value by a third or more.", "A separate calculation of its harmonic spectrum, by frozen waves, found no imaginary mode at its own wavevectors."]}, "run_times": {"this_property": ["Drawing of randomly displaced supercells: 1 s on 4 vCPUs (AMD EPYC).", "r²SCAN+rVV10 single point, 146 runs: from 7 s (40 atoms, 4 k-points) to 22 s (40 atoms, 8 k-points) on 16 vCPUs (AMD EPYC), summing to 34 min.", "r²SCAN+rVV10 single point, 36 runs: from 12 s (32 atoms, 4 k-points) to 22 s (24 atoms, 8 k-points) on 4 vCPUs (AMD EPYC), summing to 11 min.", "r²SCAN DFPT permittivity and Born charges with their ground state (8 atoms, 90 k-points, further k-points of its own for the field's response): 69 s on 16 vCPUs (AMD EPYC).", "phono3py and FourPhonon, phonon Boltzmann transport with three-phonon scattering and randomly sampled four-phonon processes, after a fit of force constants to given forces (8 atoms, 1,155 three-phonon q-points): 2.7 min on 16 vCPUs (AMD EPYC).", "Together these used 11 vCPU-hours."]}}